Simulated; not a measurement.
{"material": "amorphous Ta₂O₅", "defect": "interstitial H", "method": "These results are calculated by density functional theory, in the hybrid HSE06 unless a key names another functional. The film is modelled by 6 periodic cells, with no surface, which were chosen from 8 for a low energy and a wide gap. First the learned potential PET-MAD-S 1.6 quenched them from the melt at about 70 K/ps, with springs to keep hot anions from pairing. r²SCAN then aged each by keeping whichever of over 100 local disturbances lowered it, and r²SCAN+rVV10 relaxed it to zero stress. Plain r²SCAN then relaxed its atoms once more. Each site is a random hollow of a cell. The film only relaxes about the defect, and isn't melted or annealed with it, so an impurity that was there during growth may be bonded otherwise. The search can move the defect by a bond or more, and to another place at each charge. Our plane-wave PAW DFT code relaxed each charge at fixed volume and spin, first in r²SCAN (500 eV) from distorted starts and from the neighbouring charges' structures, and then in HSE06 (450 eV) from the best of those, at Γ. Spin–orbit coupling and zero-point motion are left out. Charged cells have Kumagai and Oba's correction, and vertical levels that of Gake et al., both in our own code, with the film's dielectric constants from perturbation theory in r²SCAN, at Γ in one to three of its cells.", "known_error": "In our tests, mostly on vacancies, H and main-group guests in oxides and nitrides, a site's thermodynamic level in HSE06 moved by 0.05 eV in VASP at the same structures (root mean square), by 0.2 in a cell four times as large, and by 0.2 with 60% more starts, which moved a mean of six sites by 0.1. Most hardly moved, and a few by 1 eV or more. Those starts moved HSE06's vertical levels by 0.4 eV, and formation energies in both HSE06 and r²SCAN by 0.2, apart from two sites in Si₃N₄. Where we compared them, HSE06's gaps of such cells lay from about 1.5 eV under measured ones (SiO₂ and AlN) to about 1 over (Nb₂O₅), so whether a level near an edge is in a real film's gap isn't settled.", "check_against_measurements": "In HSE06, eleven vertical levels in amorphous oxides were 0.9 eV from measured absorption, photoemission and detrapping energies (root mean square), which misses our bar of 0.6, though an absorption also has the attraction that these leave out. The error in a change was 1.2 eV, against 2.1 for predicting none. HSE06's thermodynamic levels in two silicate glasses failed against redox potentials in melts: under 80% of pairs were in order, and changes were worse than predicting none. A melt compensates each charge and these cells don't, and the errors follow the defect's charge, by about 1 eV for each unit.", "definitions": "A level is the Fermi level at which two relaxed charges are equal in energy, whatever barrier lies between them. A vertical level keeps the atoms of its first charge, and has no attraction between electron and hole. Each method's edges are its own highest filled and lowest empty levels of the same cell with nothing added. They can be tail states, and they and the film's own traps can lie on the miscoordinated atoms that a fast quench leaves. U is the level at which a charge gains an electron less that at which it loses one. It is given only at sites where every carrier is on or beside the defect, so its mean needn't be the difference of the mean levels. A carrier counts as spread if under about half of it lies in a sphere of 15 atoms' volume. So small a cell can't hold a shallow, hydrogen-like state. A state with no unpaired electron is spin-restricted. Each method has its own state of each charge, which is the lowest that it found, except that one with a spread carrier has to be 0.7 eV lower to count, and one with a carrier trapped elsewhere 0.5 eV. Charges that weren't tried can be lower, as the film itself can trap further carriers. A bond is any contact within 0.45 Å of the covalent radii's sum that no third atom bridges at over 80°. Formation energies have the Fermi level at the method's own valence edge, and exchange atoms with H₂ molecules. They leave out what the glass itself gained, where undoing the defect shows a gain. An atom's spin or share is that in its Voronoi cell.", "charges_tried": ["+1", "0", "−1"], "site": "11 of 12", "place_angstrom": [0.94, 5.16, 9.4], "the_host_cells_atoms_by_number_of_bonds_in_r2scan": {"O": {"2": 46, "3": 28, "4": 1}, "Ta": {"5": 4, "6": 22, "7": 4}}, "structure_before_relaxing_made_from_the_r2scan_host": {"lattice_angstrom": [[11.188, -0.169, 0.145], [-0.169, 11.082, -0.002], [0.145, -0.003, 11.201]], "positions_angstrom": {"O1": [6.1, 0.51, 3.44], "O2": [3.11, 2.19, 7.35], "O3": [4.38, 4.87, 0.02], "O4": [6.13, 5.09, 5.58], "O5": [0.82, 10.47, 2.0], "O6": [4.6, 9.61, 4.82], "O7": [9.09, 10.78, 1.97], "O8": [0.57, 0.98, 8.39], "O9": [0.73, 4.13, 7.54], "O10": [9.71, 7.68, 3.4], "O11": [3.5, 2.63, 1.59], "O12": [9.59, 8.35, 9.29], "O13": [4.01, 9.97, 1.25], "O14": [8.76, 10.92, 9.41], "O15": [4.6, 9.09, 10.07], "O16": [3.33, 5.51, 2.93], "O17": [3.1, 0.1, 9.02], "O18": [5.71, 1.5, 1.23], "O19": [4.59, 2.23, 10.13], "O20": [6.05, 4.83, 8.09], "O21": [6.39, 0.8, 9.21], "O22": [9.71, 0.14, 6.88], "O23": [9.81, 6.3, 5.38], "O24": [10.11, 3.0, 6.06], "O25": [3.86, 6.84, 5.2], "O26": [0.37, 4.98, 4.87], "O27": [10.15, 3.55, 3.37], "O28": [6.95, 10.17, 12.5], "O29": [2.79, 3.98, 9.33], "O30": [-0.03, 6.55, 7.56], "O31": [8.14, 2.35, 8.05], "O32": [9.14, 8.61, 0.85], "O33": [0.93, 9.66, 8.52], "O34": [7.57, 3.11, 5.21], "O35": [7.09, 9.66, 7.77], "O36": [0.01, 6.6, 10.35], "O37": [0.49, 1.55, 3.14], "O38": [0.89, 6.17, 2.88], "O39": [8.79, 1.08, 3.94], "O40": [1.52, 7.44, 5.15], "O41": [5.89, 5.18, 2.36], "O42": [2.36, 9.25, 3.44], "O43": [8.45, 7.59, 7.0], "O44": [1.82, 1.86, 10.88], "O45": [2.09, 7.64, 9.39], "O46": [1.74, 10.23, 5.74], "O47": [2.69, 7.3, 1.06], "O48": [7.92, 6.28, 9.79], "O49": [4.79, 10.83, 7.16], "O50": [7.19, 0.45, 6.14], "O51": [6.9, 3.79, 10.48], "O52": [0.43, 8.21, 1.3], "O53": [1.65, 4.66, 0.56], "O54": [2.71, 4.32, 5.5], "O55": [5.72, 6.98, 11.16], "O56": [10.16, 5.57, 1.59], "O57": [7.99, 1.14, 0.3], "O58": [3.09, 0.8, 3.71], "O59": [7.5, 2.82, 2.52], "O60": [0.53, 1.07, 5.44], "O61": [8.24, 5.35, 3.58], "O62": [7.25, 9.03, 10.39], "O63": [5.06, 3.07, 3.88], "O64": [3.33, 8.65, 7.23], "O65": [7.87, 9.23, 5.02], "O66": [10.68, -0.37, -0.19], "O67": [5.18, 7.85, 2.11], "O68": [5.91, 7.12, 8.54], "O69": [3.61, 5.64, 7.52], "O70": [5.64, 2.48, 7.24], "O71": [10.62, 9.77, 4.23], "O72": [2.04, 9.85, 10.88], "O73": [10.64, 8.9, 6.71], "O74": [8.71, 4.79, 7.34], "O75": [5.92, 7.94, 6.22], "Ta76": [8.67, 10.23, 11.2], "Ta77": [4.54, 1.67, 2.87], "Ta78": [6.48, 2.0, 10.72], "Ta79": [6.83, 4.14, 3.71], "Ta80": [2.9, 3.38, -0.1], "Ta81": [3.0, 8.69, 5.35], "Ta82": [2.57, 3.99, 7.44], "Ta83": [1.21, 0.3, 10.06], "Ta84": [7.77, 7.99, 8.67], "Ta85": [10.18, 5.46, 3.55], "Ta86": [0.65, 6.26, 0.85], "Ta87": [8.11, 0.46, 7.83], "Ta88": [3.06, 9.19, 9.05], "Ta89": [5.53, 8.94, 0.55], "Ta90": [11.35, 10.69, 7.07], "Ta91": [5.21, 6.3, 6.72], "Ta92": [6.24, 5.57, 9.9], "Ta93": [4.51, 6.12, 1.58], "Ta94": [7.18, 3.6, 6.96], "Ta95": [10.26, 9.18, 2.29], "Ta96": [4.57, 1.22, 8.19], "Ta97": [10.3, 2.02, 4.45], "Ta98": [7.61, 0.88, 2.38], "Ta99": [10.47, 4.8, 6.7], "Ta100": [0.14, 7.77, 8.89], "Ta101": [9.44, 8.26, 5.37], "Ta102": [1.36, 0.01, 3.9], "Ta103": [2.2, 5.79, 4.43], "Ta104": [6.16, 9.85, 5.91], "Ta105": [2.3, 9.15, 1.49], "H106": [0.94, 5.16, 9.4]}}, "gap_in_hse06_ev": 4.89, "gap_in_r2scan_ev": 3.77, "levels": [{"charges": "+1/0", "above_valence_edge_in_hse06_ev": 4.41, "below_conduction_edge_in_hse06_ev": 0.48, "above_valence_edge_in_r2scan_ev": 3.58, "notes_on_hse06": ["Here a carrier lies mainly on the film's atoms beyond the defect's first neighbours at charge 0, in a trap that the film has anyway or that the defect made."]}, {"charges": "0/−1", "above_valence_edge_in_hse06_ev": 4.29, "below_conduction_edge_in_hse06_ev": 0.6, "above_valence_edge_in_r2scan_ev": 3.49, "notes_on_hse06": ["Here a carrier lies mainly on the film's atoms beyond the defect's first neighbours at charge 0, in a trap that the film has anyway or that the defect made."]}, {"charges": "+1/−1", "above_valence_edge_in_hse06_ev": 4.35, "below_conduction_edge_in_hse06_ev": 0.54, "above_valence_edge_in_r2scan_ev": 3.53}], "vertical_levels": [{"from_charge": "−1", "to_charge": "0", "above_valence_edge_in_hse06_ev": 0.1, "below_conduction_edge_in_hse06_ev": 4.79}], "states_in_hse06": [{"charge": "+1", "unpaired_electrons": 0, "carriers": "on or beside the defect", "lowest_of_the_charges_tried_at_fermi_levels": "below 4.35 eV", "formation_energy_in_hse06_ev": -3.87, "formation_energy_in_r2scan_ev": -3.03, "correction_included_in_hse06_ev": 0.06, "bonds_of_the_added_H": "O at 0.98 Å", "unpaired_electrons_tried_in_either_method": [0], "starts": {"HSE06": 1, "r²SCAN": 24}, "largest_force_ev_per_angstrom": 0.033, "relaxed_positions_of_atoms_that_moved_over_0.15_angstrom": {"O17": [3.02, 0.31, 9.22], "O22": [9.64, -0.02, 6.89], "O36": [0.26, 6.79, 10.33], "O45": [2.31, 7.69, 9.17], "O49": [4.51, 10.65, 7.68], "O50": [6.96, 0.36, 6.25], "O73": [10.76, 8.82, 6.76], "O75": [5.99, 7.8, 6.17], "Ta88": [3.24, 9.51, 8.86], "Ta96": [4.55, 1.33, 8.33], "Ta104": [6.32, 9.67, 5.84], "H106": [2.75, 6.94, 8.72]}}, {"charge": "0", "unpaired_electrons": 1, "carriers": "some trapped elsewhere in the film", "formation_energy_in_hse06_ev": 0.54, "formation_energy_in_r2scan_ev": 0.55, "bonds_of_the_added_H": "O at 0.98 Å", "atoms_with_most_spin": [{"atom": "Ta99", "spin": 0.33, "from_the_added_atom_angstrom": 4.6, "bonds": "O at 1.90, O at 1.96, O at 1.99, O at 2.03, O at 2.06, O at 2.07 Å"}, {"atom": "Ta85", "spin": 0.27, "from_the_added_atom_angstrom": 6.5, "bonds": "O at 1.94, O at 1.97, O at 2.04, O at 2.05, O at 2.05, O at 2.10, O at 2.31 Å"}], "other_minima": [{"uncorrected_energy_over_this_in_hse06_ev": 0.38, "unpaired_electrons": 1}, {"uncorrected_energy_over_this_in_hse06_ev": 0.71, "unpaired_electrons": 1, "carriers": "on or beside the defect"}], "unpaired_electrons_tried_in_either_method": [1], "starts": {"HSE06": 4, "r²SCAN": 26}, "largest_force_ev_per_angstrom": 0.017, "relaxed_positions_of_atoms_that_moved_over_0.15_angstrom": {"O17": [3.03, 0.3, 9.25], "O23": [9.98, 6.42, 5.44], "O36": [0.22, 6.78, 10.36], "O45": [2.3, 7.67, 9.16], "O49": [4.5, 10.65, 7.68], "O50": [6.96, 0.38, 6.26], "O54": [2.85, 4.38, 5.55], "O61": [8.26, 5.33, 3.75], "O69": [3.52, 5.74, 7.62], "Ta88": [3.23, 9.5, 8.85], "Ta96": [4.54, 1.33, 8.32], "Ta104": [6.31, 9.68, 5.86], "H106": [2.74, 6.92, 8.7]}}, {"charge": "−1", "unpaired_electrons": 0, "lowest_of_the_charges_tried_at_fermi_levels": "above 4.35 eV", "formation_energy_in_hse06_ev": 4.83, "formation_energy_in_r2scan_ev": 4.03, "correction_included_in_hse06_ev": 0.04, "bonds_of_the_added_H": "Ta at 1.77, Ta at 1.96 Å", "other_minima": [{"uncorrected_energy_over_this_in_hse06_ev": 0.1, "unpaired_electrons": 0}], "unpaired_electrons_tried_in_either_method": [0], "starts": {"HSE06": 2, "r²SCAN": 18}, "largest_force_ev_per_angstrom": 0.031, "relaxed_positions_of_atoms_that_moved_over_0.15_angstrom": {"O4": [6.06, 4.93, 5.57], "O12": [9.68, 8.18, 9.41], "O14": [8.65, 10.78, 9.43], "O15": [4.75, 9.16, 10.05], "O22": [9.64, 0.02, 6.95], "O31": [8.11, 2.21, 7.94], "O33": [0.59, 9.83, 8.63], "O35": [6.99, 9.45, 7.91], "O36": [0.48, 6.81, 10.35], "O43": [8.59, 7.61, 7.12], "O45": [2.29, 7.98, 8.93], "O46": [1.72, 10.38, 5.69], "O49": [4.64, 10.65, 7.38], "O50": [7.03, 0.17, 6.21], "O52": [0.47, 8.21, 1.47], "O62": [7.34, 8.87, 10.5], "O64": [4.35, 8.29, 7.05], "O66": [10.61, -0.2, -0.18], "O68": [6.01, 7.01, 8.47], "O70": [5.64, 2.33, 7.18], "O72": [1.94, 9.92, 11.03], "O75": [6.33, 7.56, 5.84], "Ta84": [7.88, 7.87, 8.8], "Ta87": [8.0, 0.32, 7.83], "Ta88": [3.59, 9.26, 8.62], "Ta100": [0.28, 7.86, 8.81], "Ta104": [6.1, 9.48, 6.07], "H106": [2.38, 9.16, 7.07]}}]}